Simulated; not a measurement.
{"formula": "CaSc3Al8", "space_group": "R3m", "property": "relaxed structure and formation energy", "method": {"name": "r²SCAN", "program": "dft", "known_error": "On alloys and other crystals with few anions or none in our tests, it missed measured formation enthalpies by 0.05 eV per atom and volumes by 1.5% on average. Its competing phases and elements may have used any of our builds. Put on one zero, their energies agreed within 0.13 meV per atom in nine of ten, but about one magnetic run in fifty ended in another state."}, "notes": ["A learned potential took the relaxation's first steps, and DFT finished it. No distortion of lower symmetry was looked for, except any that an order of spins or orbitals brings, so the crystal may be unstable against one.", "The hull is built from a list of measured and predicted phases of these elements, in the same method. Most of those were relaxed by a learned potential and then loosely by DFT, which in a few left the potential's cell as it was.", "In our tests the cohesive energies of 22 transition metals missed by 0.4 eV per atom on average, and a compound carries its elements' errors in proportion.", "The states at the Fermi level are averaged over about 0.1 eV.", "A label such as Sc1 counts that element's sites, in the structure's order.", "The formation energy is relative to fcc Ca, hcp Sc (ferromagnetic in r²SCAN, unlike the real metal; the moments lower that metal by about 40 meV per Sc atom) and fcc Al.", "Our list of phases has no other structure of this formula, so none was compared."], "structure": {"cell": {"a": 5.415, "c": 26.525}, "sites": [["Ca", "3a", 0, 0, 0], ["Sc", "3a", 0, 0, 0.1264], ["Sc", "3a", 0, 0, 0.5001], ["Sc", "3a", 0, 0, 0.6237], ["Al", "3a", 0, 0, 0.3124], ["Al", "3a", 0, 0, 0.8126], ["Al", "9b", 0.1658, 0.8342, 0.398], ["Al", "9b", 0.168, 0.832, 0.894]], "relaxed_in": "r²SCAN", "before_relaxation": {"source": "a calculated one from the Alexandria database", "space_group": "R3m", "cell": {"a": 5.423, "c": 26.719}, "sites": [["Ca", "3a", 0, 0, 0], ["Sc", "3a", 0, 0, 0.1262], ["Sc", "3a", 0, 0, 0.5002], ["Sc", "3a", 0, 0, 0.6229], ["Al", "3a", 0, 0, 0.3123], ["Al", "3a", 0, 0, 0.8125], ["Al", "9b", 0.1658, 0.8342, 0.398], ["Al", "9b", 0.1678, 0.8322, 0.8939]]}}, "values": {"formation_energy_eV_per_atom": -0.46, "energy_above_hull_meV_per_atom": 28, "cohesive_energy_eV_per_atom": 4.04, "band_gap_eV": 0.0, "states_at_fermi_level_per_eV_per_atom": 0.66, "unenhanced_sommerfeld_coefficient_mJ_per_K2_per_mol_of_atoms": 1.56, "density_g_per_cm3": 2.89, "volume_Å3_per_atom": 18.71, "magnetic_order": "none", "dimensions_of_bonding": 3, "is_polar": true, "nearest_neighbours_Å": {"Al–Al": 2.67, "Sc–Al": 3.09, "Ca–Al": 3.18}, "neighbours": {"Ca": "12 Al (3 at 3.18, 6 at 3.21 and 3 at 3.22 Å) and 4 Sc (3 at 3.33 and 1 at 3.35 Å)", "Sc1": "12 Al (3 at 3.09, 6 at 3.16 and 3 at 3.17 Å), 3 Sc at 3.30 Å and 1 Ca at 3.35 Å", "Sc2": "12 Al (3 at 3.12, 6 at 3.15 and 3 at 3.17 Å) and 4 Sc (1 at 3.28 and 3 at 3.30 Å)", "Sc3": "12 Al (9 at 3.18 and 3 at 3.26 Å), 1 Sc at 3.28 Å and 3 Ca at 3.33 Å", "Al1": "6 Al (3 at 2.74 and 3 at 2.75 Å), 3 Ca at 3.18 Å and 3 Sc at 3.18 Å [icosahedron]", "Al2": "6 Al at 2.67 Å and 6 Sc at 3.17 Å [icosahedron]", "Al3": "6 Al at 2.67 to 2.75 Å, 4 Sc (1 at 3.12, 2 at 3.16 and 1 at 3.26 Å) and 2 Ca at 3.21 Å [icosahedron]", "Al4": "6 Al at 2.67 to 2.74 Å, 5 Sc (1 at 3.09, 2 at 3.15 and 2 at 3.18 Å) and 1 Ca at 3.22 Å [icosahedron]"}, "lowest_mixture_of_other_formulas": [{"formula": "ScAl2", "space_group": "Fd-3m", "share_of_atoms": 0.75, "formation_energy_eV_per_atom": -0.53, "structure_is_from": "the Materials Project"}, {"formula": "CaAl2", "space_group": "Fd-3m", "share_of_atoms": 0.25, "formation_energy_eV_per_atom": -0.363, "structure_is_from": "the Materials Project"}], "energy_above_that_mixture_meV_per_atom": 28}, "notes_on_the_results": {"notes": ["The relaxed crystal is itself among the listed phases, one from Alexandria.", "No lower state came from starting with parallel or opposed spins."]}, "run_times": {"relaxation_and_ground_state": ["The learned potential PET-MAD, first guess at the structure, which DFT may not use (12 atoms): 12 s on 4 vCPUs (AMD EPYC).", "r²SCAN single point, 8 runs (12 atoms): from 8 s (196 k-points, light settings) to 22 s (196 k-points, spin-polarised, light settings) on 4 vCPUs (AMD EPYC), summing to 2.4 min.", "r²SCAN single point, 2 runs (24 atoms, 98 k-points, spin-polarised, light settings): 10 to 12 s each on 16 vCPUs (AMD EPYC).", "r²SCAN relaxation (12 atoms, 196 k-points, 5 steps): 12 s on 16 vCPUs (AMD EPYC).", "r²SCAN single point with band energies (12 atoms, 242 k-points, bands at 98 k-points): 13 s on 16 vCPUs (AMD EPYC).", "Together these used 23 vCPU-minutes."]}}